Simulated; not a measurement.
{"formula": "BaMgO2", "space_group": "P3_121", "property": "quasiparticle band gap", "method": {"name": "G₀W₀ from r²SCAN, without phonons or spin–orbit coupling, but for the values that name the coupling", "program": "dft", "known_error": "In our tests on 25 oxides such as SnO₂, CaO and LaAlO₃, G₀W₀ from r²SCAN missed 12 measured band gaps by 0.4 eV on average, either way, and lay 0.3 above 13 edges of absorption."}, "notes": ["For the gap with spin–orbit coupling, each band edge is moved as the coupling moves it in r²SCAN.", "Excitons absorb light below this gap: by some tens of meV in a covalent semiconductor, by up to several tenths of an eV in an oxide, and by 1 to 4 eV where molecular ions or separate groups, such as NO₂⁻ or VO₄³⁻, hold them.", "The DFT code gives the quasiparticle levels, and our own scripts extrapolate them in plane waves and k-points and interpolate them onto a denser mesh of k-points."], "structure": {"cell": {"a": 5.901, "c": 6.753}, "sites": [["Ba", "3a", 0.3453, 0, "1/3"], ["Mg", "3b", 0.4248, 0, "5/6"], ["O", "6c", 0.1308, 0.702, 0.9599]], "relaxed_in": "r²SCAN", "starting_structure": "a calculated one from the Materials Project"}, "values": {"band_gap_eV": 5.45, "gap_type": "indirect", "valence_top_at": "M", "conduction_bottom_at": "Γ", "least_direct_gap_eV": 5.56, "least_direct_gap_at": "Γ", "numerical_error_eV": 0.1, "quasiparticle_weight_at_valence_top": 0.76, "quasiparticle_weight_at_conduction_bottom": 0.84, "gap_between_the_same_states_in_r²SCAN_eV": 3.79, "gap_between_the_same_states_with_bare_exchange_eV": 12.4, "band_gap_with_spin_orbit_eV": 5.45, "least_direct_gap_with_spin_orbit_eV": 5.55}, "ground_state": {"method": "r²SCAN", "program": "dft", "energy_above_hull_meV_per_atom": 55, "band_gap_eV": 3.79, "magnetic_order": "none"}, "notes_on_the_results": {"notes": ["On 27 k-points, with the screening and the empty bands cut off at 100 eV, G₀W₀'s gap is an unconverged 4.87 eV. Extrapolating the mesh, from 18 and 27 points, changes that by 0.00 eV. Extrapolating the basis, by runs with harder PAW files and cutoffs of up to 260 eV on a coarser mesh, and by a remainder that is fitted to higher cutoffs in small cells, changes it by +0.58 eV. An edge lies between the mesh's points, where the correction is interpolated. The numerical error is about ±0.10 eV, mostly from the basis.", "Spin–orbit coupling changes r²SCAN's gap by under 0.02 eV."]}, "run_times": {"this_property": ["G₀W₀@r²SCAN quasiparticle energies with their ground state, 5 runs (12 atoms): from 12 s (2×2×2 k-mesh, 510 bands, 100 eV screening cutoff) to 55 s (2×2×2 k-mesh, 1,028 bands, 165 eV screening cutoff) on 4 vCPUs, summing to 2.6 min.", "G₀W₀@r²SCAN quasiparticle energies with their ground state (12 atoms, 2×2×2 k-mesh, 1,987 bands, 260 eV screening cutoff): 47 s on 16 vCPUs (AMD EPYC).", "r²SCAN single point with band energies, 2 runs (12 atoms, 4×4×4 k-mesh): 7 s (bands at 1 k-point) and 40 s (bands at 8 k-points) on 4 vCPUs.", "r²SCAN+SOC single point with band energies (12 atoms, 4×4×4 k-mesh, with a search for the band edges over many further k-points): 20 s on 16 vCPUs (Intel Xeon).", "Together these used 32 vCPU-minutes."]}}